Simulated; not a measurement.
{"formula": "ZnInGaO4", "crystal": "ordered InGaZnO4", "space_group": "R3m", "property": "how much a point defect lowers the lattice thermal conductivity", "of": {"defect": "Be on Zn's site", "site": "3a (0, 0, -0.0004)", "charge": 0, "unpaired_electrons": 0, "guest's_distance_from_that_site_in_r²SCAN_Å": 0.05, "masses_amu": {"Be": 9.0, "Zn": 65.4}, "1e20_per_cm3_as_percent_of_the_atoms": 0.12}, "series": ["Defects on Zn's site in ordered InGaZnO4, at a charge of 0, as scatterers of heat", "Be on Zn's site in ordered InGaZnO4, at each charge, as a scatterer of heat", "Be on Zn's site in different crystals, at a charge of 0, as a scatterer of heat"], "method": {"programs": "VASP 6.6.1 for the forces, phono3py 4.13 for three-phonon scattering and the Boltzmann equation, FourPhonon 1.3 for four-phonon scattering, and our own scripts for the sum over the three lowest branches, isotope scattering (by Tamura's formula), relaxations, force constants and T-matrix", "steps": ["The defect's spin and starting structure were taken from a separate search of ours in VASP, among several structures.", "It was relaxed in r²SCAN in supercells of 63 and 175 sites, and from r²SCAN's structure in HSE06 and in PBEsol in 63, each at that method's own lattice constants. Its distances and stretching constants are given for the large supercell in r²SCAN, and for the small one in the other two.", "In each of those, force constants were calculated for the guest and its first neighbours, and for any far-moved or spin-bearing atoms and their neighbours, by moves of ±0.02 Å, with symmetry used for equivalent atoms. In r²SCAN's small supercell that was done for the nearest 15 atoms, out to about the second neighbours, and every method takes the outer ones' part from there. HSE06 and PBEsol take the change from the small supercell to the large one from r²SCAN. Further out, to about 9 Å, the change in the force constants comes from the defect's strain and the pure crystal's third-order constants.", "Each phonon's rate of scattering is the T-matrix's, which holds to all orders for one defect in an endless crystal (after Mingo and others, 2010). It's averaged over the defect's orientations, multiplied by the concentration, and added to the phonon's other rates. A rate that is given for a frequency is a weighted mean over the phonons within about 12% of it, each scaled to it as the fourth power (or within about 20% and as the square, for the pure crystal's). So near a sharp resonance it can be far from the rate at that very frequency. Mass and bonds interfere, so their separate parts don't add up to the whole. A resonance here is a frequency at which one scattering channel's phase shift rises through an odd multiple of π/2, where that channel scatters as strongly as it can. It may be sharp or very broad, and is counted only if the shift goes on by at least 0.1π before it falls back. The shifts are found with the crystal's spectrum smoothed over about 0.2% of its highest frequency, so a resonance that needs a sharper feature of that spectrum, such as a flat band's edge, isn't counted. In 200 tests on coarser grids of frequencies and wavevectors, 96% gave the same result within 3%. In the others the lowest resonance moved by up to 60%, or was found on only one grid.", "The pure crystal was relaxed in each method, at 0 K and with no thermal expansion. HSE06's was relaxed in r²SCAN with the hybrid's change in the forces and stress added, as found in a supercell of 63 atoms.", "Its harmonic force constants come from moving each atom by ±0.02 Å, in r²SCAN in a supercell of 224 atoms. HSE06's and PBEsol's are those, plus the method's own difference from r²SCAN in 63 atoms. Each supercell has one k-point, away from Γ, and a cutoff of 420 eV. The dipoles' long-range part has VASP's Born charges in PBEsol, and the electronic permittivity in r²SCAN from our DFT code. It's multiplied by 1.07 in HSE06 and 0.89 in PBEsol, as fitted to their distant force constants.", "Its third- and fourth-order constants were fitted to the forces in small, randomly shaken supercells, in r²SCAN and in PBEsol. HSE06 has no fit of its own. It takes r²SCAN's, with the third order multiplied by 0.97, the ratio of the two methods' cubic forces in one shaken supercell.", "The conductivity is the lattice's alone, with three-phonon, four-phonon and natural isotope scattering, and is a mean over directions unless one is named. Relaxation times were summed over a mesh of 4,761 wavevectors, except in the three lowest branches, which our own script summed over 6,000 distinct ones that crowd towards Γ. There the three- and four-phonon rates are interpolated, with the three-phonon ones near Γ calculated on meshes two and four times as fine. For longer waves than were calculated, both are taken to fall as the square of the frequency. What the full solution of the Boltzmann equation adds to the relaxation times' result was taken from a mesh of 729 wavevectors, and the tunnelling between branches was added."], "known_error": "This method missed our pass mark against measurements at 300 K. For 11 impurities that give few free carriers, r²SCAN's added thermal resistivity is typically off by a factor of 1.6, either way, where the mark was 1.5. The worst three are off by 2.5 to 3, and the conductivity itself typically by 22%. Of 21 pairs of their samples that differ clearly, 15 are in the right order. A twelfth impurity gave no result. No oxide is in that check. The change in the force constants is cut off beyond the nearest atoms, in every method alike. Against r²SCAN's own forces for a frozen sound wave, on ten dopants, that put the bonds' part of the scattering off by about 10% in the middle of the acoustic band, and by a typical factor of 1.5 (2.7 at worst) at the lowest frequencies tested, either way. Against published calculations of 12 defects, r²SCAN's added resistivity is within 40% for nine. For three shallow dopants it's about two to four times smaller than theirs, which we haven't explained."}, "results": {"r²SCAN": {"mean_conductivity_at_300_K_W_per_m_K": {"pure": 24.6, "1e17 per cm³": 24.6, "1e18 per cm³": 24.6, "1e19 per cm³": 24.3, "1e20 per cm³": 22.1, "1e21 per cm³": 14.8}, "defects_per_cm3_that_lower_it_by": {"a tenth": 9.8e+19, "half": "over 1e21"}, "with_1e20_defects_per_cm3": {"fall_at_300_K_percent": 10, "added_thermal_resistivity_at_300_K_m_K_per_kW": 4.6, "conductivity_at_300_K_with_part_of_the_scattering_W_per_m_K": {"the change of mass alone": 23.1, "the change of the bonds alone": 22.8}, "other_conductivities_W_per_m_K": {"across c, at 300 K": {"pure": 27.8, "with_defects": 24.7}, "along c, at 300 K": {"pure": 18.2, "with_defects": 17.0}, "at 200 K": {"pure": 43.5, "with_defects": 36.9}, "at 400 K": {"pure": 17.2, "with_defects": 15.9}, "at 600 K": {"pure": 10.6, "with_defects": 10.1}, "with boundaries that limit free paths to 20 nm, at 300 K": {"pure": 5.76, "with_defects": 5.19}, "with boundaries that limit free paths to 100 nm, at 300 K": {"pure": 10.4, "with_defects": 9.05}, "with boundaries that limit free paths to 1000 nm, at 300 K": {"pure": 17.0, "with_defects": 14.8}}, "below_which_half_of_the_heat_is_carried_by_relaxation_times_at_300_K": {"frequency_THz": {"pure": 1.7}, "free_path_nm": {"pure": 180}}, "mean_scattering_rates_of_phonons_at_300_K_per_ns": {"0.5 THz": {"by_the_defects": 0.022, "by_their_mass_alone": 0.0039, "by_their_bonds_alone": 0.018, "in_the_pure_crystal": 1.8}, "1 THz": {"by_the_defects": 0.3, "by_their_mass_alone": 0.063, "by_their_bonds_alone": 0.23, "in_the_pure_crystal": 8.0}, "1.5 THz": {"by_the_defects": 1.9, "by_their_mass_alone": 0.34, "by_their_bonds_alone": 1.6, "in_the_pure_crystal": 21}, "2 THz": {"by_the_defects": 2.9, "in_the_pure_crystal": 37}, "3 THz": {"by_the_defects": 40, "by_their_mass_alone": 10, "by_their_bonds_alone": 36, "in_the_pure_crystal": 130}, "4 THz": {"by_the_defects": 47, "by_their_mass_alone": 25, "by_their_bonds_alone": 39, "in_the_pure_crystal": 170}}}, "lowest_resonance": {"frequency_THz": 3.0}, "the_guest's_neighbours": [{"to": "1 O", "distance_Å": 1.71, "stretching_constant_eV_per_Å2": 2.0}, {"to": "3 O", "stretching_constant_eV_per_Å2": 0.9}, {"to": "1 O", "distance_Å": 2.76, "stretching_constant_eV_per_Å2": -0.8}], "Zn's_neighbours_in_the_pure_crystal": [{"to": "1 O", "distance_Å": 1.97, "stretching_constant_eV_per_Å2": 5.5}, {"to": "3 O", "distance_Å": 2.0, "stretching_constant_eV_per_Å2": 4.9}, {"to": "1 O", "distance_Å": 2.52, "stretching_constant_eV_per_Å2": -0.7}], "principal_stiffnesses_against_moving_that_atom_alone_eV_per_Å2": {"Be": [9.2, 9.2, 10.1], "Zn in the pure crystal": [10.4, 10.4, 11.0]}}, "HSE06": {"mean_conductivity_at_300_K_W_per_m_K": {"pure": 25.5, "1e17 per cm³": 25.5, "1e18 per cm³": 25.5, "1e19 per cm³": 25.2, "1e20 per cm³": 23.1, "1e21 per cm³": 15.7}, "defects_per_cm3_that_lower_it_by": {"a tenth": 1.1e+20, "half": "over 1e21"}, "with_1e20_defects_per_cm3": {"fall_at_300_K_percent": 9.5, "added_thermal_resistivity_at_300_K_m_K_per_kW": 4.1, "conductivity_at_300_K_with_part_of_the_scattering_W_per_m_K": {"the change of mass alone": 24.0, "the change of the bonds alone": 23.7}, "other_conductivities_W_per_m_K": {"across c, at 300 K": {"pure": 28.7, "with_defects": 25.6}, "along c, at 300 K": {"pure": 19.1, "with_defects": 17.9}, "at 200 K": {"pure": 44.8, "with_defects": 38.3}, "at 400 K": {"pure": 17.8, "with_defects": 16.5}, "at 600 K": {"pure": 11.0, "with_defects": 10.5}, "with boundaries that limit free paths to 20 nm, at 300 K": {"pure": 5.88, "with_defects": 5.31}, "with boundaries that limit free paths to 100 nm, at 300 K": {"pure": 10.7, "with_defects": 9.34}, "with boundaries that limit free paths to 1000 nm, at 300 K": {"pure": 17.4, "with_defects": 15.3}}, "below_which_half_of_the_heat_is_carried_by_relaxation_times_at_300_K": {"frequency_THz": {"pure": 1.7}, "free_path_nm": {"pure": 180}}, "mean_scattering_rates_of_phonons_at_300_K_per_ns": {"0.5 THz": {"by_the_defects": 0.018, "by_their_mass_alone": 0.0036, "by_their_bonds_alone": 0.014, "in_the_pure_crystal": 1.7}, "1 THz": {"by_the_defects": 0.24, "by_their_mass_alone": 0.058, "by_their_bonds_alone": 0.18, "in_the_pure_crystal": 8.2}, "1.5 THz": {"by_the_defects": 1.5, "by_their_mass_alone": 0.31, "in_the_pure_crystal": 20}, "2 THz": {"by_the_defects": 2.4, "by_their_mass_alone": 0.95, "by_their_bonds_alone": 1.7, "in_the_pure_crystal": 35}, "3 THz": {"by_the_defects": 35, "by_their_mass_alone": 8.3, "by_their_bonds_alone": 33, "in_the_pure_crystal": 120}, "4 THz": {"by_the_defects": 47, "by_their_mass_alone": 24, "by_their_bonds_alone": 39, "in_the_pure_crystal": 170}}}, "lowest_resonance": {"frequency_THz": 3.1}, "the_guest's_neighbours": [{"to": "1 O"}, {"to": "3 O", "stretching_constant_eV_per_Å2": 0.5}, {"to": "1 O", "distance_Å": 2.75, "stretching_constant_eV_per_Å2": -0.9}], "Zn's_neighbours_in_the_pure_crystal": [{"to": "1 O", "distance_Å": 1.98, "stretching_constant_eV_per_Å2": 5.2}, {"to": "3 O", "distance_Å": 2.0, "stretching_constant_eV_per_Å2": 4.9}, {"to": "1 O", "distance_Å": 2.54, "stretching_constant_eV_per_Å2": -0.8}], "principal_stiffnesses_against_moving_that_atom_alone_eV_per_Å2": {"Be": [9.5, 9.5, 9.8], "Zn in the pure crystal": [10.7, 10.7, 10.9]}}, "PBEsol": {"mean_conductivity_at_300_K_W_per_m_K": {"pure": 23.3, "1e17 per cm³": 23.3, "1e18 per cm³": 23.3, "1e19 per cm³": 23.0, "1e20 per cm³": 21.1, "1e21 per cm³": 14.2}, "defects_per_cm3_that_lower_it_by": {"a tenth": 1e+20, "half": "over 1e21"}, "with_1e20_defects_per_cm3": {"fall_at_300_K_percent": 9.7, "added_thermal_resistivity_at_300_K_m_K_per_kW": 4.6, "conductivity_at_300_K_with_part_of_the_scattering_W_per_m_K": {"the change of mass alone": 21.9, "the change of the bonds alone": 21.7}, "other_conductivities_W_per_m_K": {"across c, at 300 K": {"pure": 26.2, "with_defects": 23.4}, "along c, at 300 K": {"pure": 17.5, "with_defects": 16.4}, "at 200 K": {"pure": 41.0, "with_defects": 35.0}, "at 400 K": {"pure": 16.3, "with_defects": 15.1}, "at 600 K": {"pure": 10.2, "with_defects": 9.71}, "with boundaries that limit free paths to 20 nm, at 300 K": {"pure": 5.48, "with_defects": 4.95}, "with boundaries that limit free paths to 100 nm, at 300 K": {"pure": 9.81, "with_defects": 8.6}, "with boundaries that limit free paths to 1000 nm, at 300 K": {"pure": 16.0, "with_defects": 14.1}}, "below_which_half_of_the_heat_is_carried_by_relaxation_times_at_300_K": {"frequency_THz": {"pure": 1.6}, "free_path_nm": {"pure": 190}}, "mean_scattering_rates_of_phonons_at_300_K_per_ns": {"0.5 THz": {"by_the_defects": 0.023, "by_their_mass_alone": 0.0042, "by_their_bonds_alone": 0.018, "in_the_pure_crystal": 1.9}, "1 THz": {"by_the_defects": 0.32, "by_their_mass_alone": 0.069, "by_their_bonds_alone": 0.25, "in_the_pure_crystal": 8.4}, "1.5 THz": {"by_the_defects": 1.9, "by_their_mass_alone": 0.37, "by_their_bonds_alone": 1.5, "in_the_pure_crystal": 22}, "2 THz": {"by_the_defects": 3.0, "in_the_pure_crystal": 40}, "3 THz": {"by_the_defects": 36, "by_their_mass_alone": 12, "by_their_bonds_alone": 30, "in_the_pure_crystal": 120}, "4 THz": {"by_the_defects": 49, "by_their_mass_alone": 25, "by_their_bonds_alone": 43, "in_the_pure_crystal": 190}}}, "lowest_resonance": {"frequency_THz": 2.9}, "the_guest's_neighbours": [{"to": "1 O"}, {"to": "3 O"}, {"to": "1 O", "distance_Å": 2.76, "stretching_constant_eV_per_Å2": -0.9}], "Zn's_neighbours_in_the_pure_crystal": [{"to": "1 O", "distance_Å": 1.97, "stretching_constant_eV_per_Å2": 5.4}, {"to": "3 O", "distance_Å": 2.0, "stretching_constant_eV_per_Å2": 4.7}, {"to": "1 O", "distance_Å": 2.52, "stretching_constant_eV_per_Å2": -0.7}], "principal_stiffnesses_against_moving_that_atom_alone_eV_per_Å2": {"Be": [9.2, 9.2, 10.1], "Zn in the pure crystal": [10.0, 10.0, 10.5]}}}, "structure": {"host": {"cell_in_Å": {"r²SCAN": {"a": 3.317, "c": 25.809}, "HSE06": {"a": 3.313, "c": 25.837}, "PBEsol": {"a": 3.317, "c": 25.791}}, "sites_in_r²SCAN": [["Zn", "3a", 0.0, 0.0, -0.0004], ["In", "3a", 0.0, 0.0, 0.2153], ["Ga", "3a", 0.0, 0.0, 0.4313], ["O", "3a", 0.0, 0.0, 0.0973], ["O", "3a", 0.0, 0.0, 0.3548], ["O", "3a", 0.0, 0.0, 0.507], ["O", "3a", 0.0, 0.0, 0.9232]], "starting_structure": "a calculated one from the Materials Project"}, "the_guest's_place_in_r²SCAN_as_fractions_of_the_cell": [0.0, 0.0, 0.998], "nearby_atoms_in_r²SCAN_in_Å_from_the_guest_with_x_along_a_and_y_in_the_plane_of_a_and_b": [["Be", 0.0, 0.0, 0.0], ["O", 0.0, 0.0, -1.71], ["O", -1.43, -0.82, 0.57], ["O", 0.0, 1.65, 0.57], ["O", 1.43, -0.82, 0.57], ["O", 0.0, 0.0, 2.76], ["Ga", -1.62, -0.94, 2.57], ["Ga", 0.0, 1.87, 2.57], ["Ga", 1.62, -0.94, 2.57], ["Zn", 1.62, -2.8, 0.08], ["Zn", 1.61, 2.81, 0.08], ["Zn", -1.61, 2.81, 0.08], ["Zn", 3.24, -0.01, 0.08], ["Zn", -3.24, -0.01, 0.08], ["Zn", -1.62, -2.8, 0.08], ["In", -1.65, -0.95, -2.91], ["In", 0.0, 1.9, -2.91], ["In", 1.65, -0.95, -2.91]]}, "notes": {"on all the methods": ["These values are for this defect alone, spread at random, with no clusters or precipitates. The higher concentrations may be far more than the crystal can dissolve.", "Spin–orbit coupling is left out.", "In r²SCAN, the added resistivity at 1e20 per cm³ changes by 0.14% without the finest mesh of wavevectors, by relaxation times, and by 1.3% if the second neighbours' own force constants come from the strain alone.", "The real material's atoms are disordered, which scatters phonons strongly. This ordered model conducts much better, so a defect lowers its conductivity by a larger share.", "The pure crystal's own force constants and scattering rates were calculated once beforehand, in 1,491 core-hours, which the runs below leave out."]}, "run_times": ["r²SCAN relaxation in VASP (63 atoms): 700 s on 16 vCPUs (AMD EPYC).", "r²SCAN force constants in VASP, 2 runs (63 atoms): 971 to 3,982 s each on 16 vCPUs (AMD EPYC).", "the change in the force constants, and the supercell's stability, 4 runs: 1 to 3 s each on 4 vCPUs (AMD EPYC, Intel Xeon).", "r²SCAN relaxation in VASP (175 atoms): 2,780 s on 32 vCPUs (Intel Xeon).", "r²SCAN force constants in VASP, 4 runs (175 atoms): 2,050 to 4,749 s each on 32 vCPUs (AMD EPYC, Intel Xeon).", "the T-matrix, and the Boltzmann equation in phono3py, 3 runs: 185 to 263 s each on 16 vCPUs (AMD EPYC, Intel Xeon).", "the scattering's phase shifts, for any resonances, 3 runs: 83 to 114 s each on 16 vCPUs (AMD EPYC).", "HSE06 relaxation in VASP (63 atoms): 770 s on 16 vCPUs (Intel Xeon).", "HSE06 force constants in VASP, 4 runs (63 atoms): 1,487 to 2,877 s each on 16 vCPUs (AMD EPYC, Intel Xeon).", "PBEsol relaxation in VASP (63 atoms): 192 s on 16 vCPUs (AMD EPYC).", "PBEsol force constants in VASP (63 atoms): 992 s on 16 vCPUs (Intel Xeon)."]}